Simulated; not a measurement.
{"formula": "Ni31Si12", "space_group": "P321", "property": "relaxed structure and ground state", "method": {"name": "B3LYP", "program": "dft", "in_general": "The crystal is relaxed with density functional theory in a plane-wave PAW code, using B3LYP, a hybrid functional that was fitted to molecules, with a fifth of exact exchange, with spin. DFT starts from a learned potential's guess (PET-MAD or PET-OMat) where that lies near the starting structure, and from the starting structure too where the guess goes far. A few collinear magnetic orders are tried wherever a moment survives, and the relaxation keeps the starting symmetry unless such an order lowers it. All this is at 0 K, for perfectly ordered crystals, without zero-point energy, spin–orbit coupling, a Hubbard U or long-range dispersion forces. Here r²SCAN relaxes each crystal first and searches its magnetic orders. B3LYP then relaxes it again on a coarser k-mesh, and its energy is corrected to the usual mesh by the change that r²SCAN shows between the two. In HSE06, where we tested it, that leaves an error of about 2 meV per atom in an insulator, and up to 20 in a metal. Where both functionals give a crystal no moments and a gap of over 0.15 eV, and r²SCAN shows that the coarser mesh displaces its structure, that is corrected in the same way.", "caveats": ["Elemental Ni's magnetic order and energy are in doubt, since its d orbitals have several states. In our tests in HSE06, a ferromagnet of lower symmetry lay 0.05 eV per atom below the cubic one that was compared."]}, "notes": ["B3LYP began from r²SCAN's result, and ran on a coarser k-mesh. Its energy is corrected to the usual mesh by the change that r²SCAN shows between the two, which in a metal leaves it uncertain by 5 to 20 meV per atom.", "Elemental Ni's magnetic order and energy are in doubt, since its d orbitals have several states. In our tests in HSE06, a ferromagnet of lower symmetry lay 0.05 eV per atom below the cubic one that was compared."], "values": {"volume_Å3_per_atom": 11.1, "density_g_per_cm3": 7.5, "formation_energy_eV_per_atom": -0.361, "band_gap_eV": 0.0, "magnetic_order": "none"}, "structure": {"cell": {"a": 6.656, "c": 12.439}, "sites": [["Ni", "1a", 0, 0, 0], ["Ni", "2c", 0, 0, 0.4044], ["Ni", "2d", "1/3", "2/3", 0.0638], ["Ni", "2d", "1/3", "2/3", 0.5766], ["Ni", "6g", 0.0415, 0.3578, 0.1933], ["Ni", "6g", 0.0418, 0.7035, 0.6979], ["Ni", "6g", 0.072, 0.6931, 0.9049], ["Ni", "6g", 0.0899, 0.4201, 0.4066], ["Si", "2c", 0, 0, 0.2132], ["Si", "2d", "1/3", "2/3", 0.2745], ["Si", "2d", "1/3", "2/3", 0.7757], ["Si", "3e", 0.352, 0, 0], ["Si", "3f", 0.6791, 0, 0.5]], "relaxed_in": "B3LYP", "starting_structure": "a measured one from the Crystallography Open Database", "before_relaxation": {"space_group": "P321", "cell": {"a": 6.671, "c": 12.288}, "sites": [["Ni", "1a", 0, 0, 0], ["Ni", "2c", 0, 0, 0.4049], ["Ni", "2d", "1/3", "2/3", 0.0667], ["Ni", "2d", "1/3", "2/3", 0.5717], ["Ni", "6g", 0.034, 0.358, 0.1935], ["Ni", "6g", 0.038, 0.702, 0.6983], ["Ni", "6g", 0.064, 0.691, 0.9046], ["Ni", "6g", 0.079, 0.413, 0.4036], ["Si", "2c", 0, 0, 0.213], ["Si", "2d", "1/3", "2/3", 0.274], ["Si", "2d", "1/3", "2/3", 0.775], ["Si", "3e", 0.349, 0, 0], ["Si", "3f", 0.682, 0, 0.5]]}}, "measured": ["Measured at an unlisted temperature: a = 6.671 Å and c = 12.288 Å (Frank and Schubert, Acta Crystallographica B 27, 916, 1971; COD 2106046). The relaxed volume is 0.8% larger. In the measured cell, the relaxed fractional coordinates put every atom within 0.08 Å of its measured place."], "notes_on_the_results": {"notes": ["Relaxed Ni₃₁Si₁₂: space group P321, 43 atoms in the primitive cell, 11.10 Å³ per atom, 7.50 g/cm³", "Neighbours: Ni1 has 5 Si (3 at 2.34 and 2 at 2.65 Å) and 6 Ni at 2.60 Å. Ni2 has 4 Si (1 at 2.38 and 3 at 2.44 Å) and 7 Ni (1 at 2.38, 3 at 2.48 and 3 at 2.55 Å). Ni3 has 4 Si (3 at 2.30 and 1 at 2.62 Å) and 9 Ni (3 at 2.57, 3 at 2.59 and 3 at 2.70 Å). Ni4 has 4 Si (3 at 2.45 and 1 at 2.48 Å) and 9 Ni (3 at 2.56, 3 at 2.59 and 3 at 2.67 Å). Ni5 has 4 Si at 2.24 to 2.45 Å and 8 Ni at 2.46 to 2.72 Å [anticuboctahedron]. Ni6 has 4 Si at 2.29 to 2.50 Å and 9 Ni at 2.48 to 2.86 Å. Ni7 has 4 Si (3 at 2.29 to 2.44 and 1 at 2.75 Å) and 8 Ni at 2.46 to 2.72 Å. Ni8 has 3 Si (1 at 2.27, 1 at 2.32 and 1 at 2.39 Å) and 10 Ni at 2.54 to 2.86 Å. Si1 has 11 Ni at 2.27 to 2.75 Å. Si2 and Si3 have 10 Ni at 2.24 to 2.62 Å. Si4 has 9 Ni at 2.29 to 2.42 Å. Si5 has 10 Ni at 2.27 to 2.47 Å. The shortest Si–Si distance is 3.53 Å.", "Formation energy: −0.361 eV per atom, from ferromagnetic fcc Ni (space group Fm-3m) and Si (space group Fd-3m).", "Magnetism: no moments. No lower state with moments came from a search in r²SCAN, or from a start with high spins in B3LYP.", "r²SCAN had relaxed the crystal to 10.65 Å³ per atom.", "Band gap (B3LYP): none, so it is a metal."]}, "run_times": {"this_calculation": ["The learned potential PET-OMat, first guess at the structure, which DFT may not use (43 atoms): 7 s on 4 vCPUs (AMD EPYC).", "r²SCAN single point, 5 runs (43 atoms): from 20 s (81 k-points, light settings) to 70 s (81 k-points, spin-polarised, light settings) on 16 vCPUs, summing to 3.7 min.", "r²SCAN single point (43 atoms, 18 k-points): 20 s on 4 vCPUs (AMD EPYC).", "r²SCAN relaxation (43 atoms, 108 k-points, 5 steps): 49 s on 16 vCPUs (Intel Xeon).", "B3LYP single point, 3 runs (43 atoms, 18 k-points): from 8.9 min to 13 min (both of those: spin-polarised) on 32 vCPUs, summing to 32 min.", "B3LYP relaxation (43 atoms, 18 k-points, 6 steps): 12 min on 32 vCPUs (AMD EPYC).", "Together these used 25 vCPU-hours."]}}